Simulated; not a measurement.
{"formula": "ErCu3O2(SeO3)2Cl", "space_group": "Pmmn", "property": "relaxed structure and formation energy", "method": {"name": "r²SCAN", "program": "our DFT code", "known_error": "On compounds of trivalent lanthanides with 4f in the core in our tests, it missed measured volumes by 1.5% and five formation enthalpies by 0.1 eV per atom on average. Its competing phases and elements may have used any of our builds. Put on one zero, their energies agreed within 0.13 meV per atom in nine of ten, but about one magnetic run in fifty ended in another state."}, "notes": ["A learned potential took the relaxation's first steps, and DFT finished it. No distortion of lower symmetry was looked for, except any that an order of spins or orbitals brings, so the crystal may be unstable against one.", "The hull is built from a list of measured and predicted phases of these elements, in the same method. Most of those were relaxed by a learned potential and then loosely by DFT, which in a few left the potential's cell as it was.", "A label such as Cu1 counts that element's sites, in the structure's order.", "Our list of phases has no other structure of this formula, so none was compared.", "Er is calculated as trivalent, with its 4f electrons held in the core, so their moment and levels are left out. Its PAW file is pslibrary's, regenerated with an added f projector that was set by agreement with VASP.", "r²SCAN can choose the wrong magnetic order, or give one to a crystal that really has none."], "caution": "Some of these results are doubtful; see the notes after them.", "structure": {"origin_choice": 2, "cell": {"a": 6.266, "b": 9.402, "c": 6.958}, "sites": [["Er", "2a", 0.25, 0.25, 0.2641], ["Cu", "2a", 0.25, 0.25, 0.7942], ["Cu", "4c", 0, 0, 0], ["Se", "4e", 0.25, 0.5616, 0.5892], ["Cl", "2b", 0.25, 0.75, 0.1436], ["O", "4e", 0.25, 0.1121, 0.9969], ["O", "4e", 0.25, 0.1195, 0.5734], ["O", "8g", 0.0375, 0.5893, 0.7387]], "relaxed_in": "r²SCAN", "before_relaxation": {"source": "a measured one from the Crystallography Open Database", "space_group": "Pmmn", "origin_choice": 2, "cell": {"a": 6.299, "b": 9.432, "c": 6.967}, "sites": [["Er", "2a", 0.25, 0.25, 0.2655], ["Cu", "2a", 0.25, 0.25, 0.7949], ["Cu", "4c", 0, 0, 0], ["Se", "4e", 0.25, 0.5606, 0.59], ["Cl", "2b", 0.25, 0.75, 0.1472], ["O", "4e", 0.25, 0.1122, 0.9981], ["O", "4e", 0.25, 0.1188, 0.5745], ["O", "8g", 0.0393, 0.5876, 0.7371]]}}, "values": {"formation_energy_eV_per_atom": -1.392, "energy_above_hull_meV_per_atom": 0, "band_gap_eV": 1.03, "gap_is_direct": false, "least_direct_gap_eV": 1.25, "density_g_per_cm3": 5.5, "volume_Å3_per_atom": 13.66, "magnetic_order_without_4f_moments": "ferromagnetic", "kind_of_order_is_decided_in_this_method": false, "net_moment_without_4f_moments_μB_per_formula_unit": 3.0, "dimensions_of_bonding": 3, "is_polar": false, "nearest_neighbours_Å": {"Se–O": 1.71, "Cu–O": 1.89, "Er–O": 2.27, "Cu–Cl": 3.0}, "neighbours": {"Er": "8 O (2 at 2.27, 4 at 2.35 and 2 at 2.48 Å) [ErO₈ cube]", "Cu1": "4 O (2 at 1.92 and 2 at 1.97 Å), 2 Cl at 3.16 Å and 4 Cu at 3.17 Å [CuO₄ square, angles 77 to 99°]", "Cu2": "4 O (2 at 1.89 and 2 at 2.02 Å) and 2 Cl at 3.00 Å [CuO₄Cl₂ octahedron, uneven bonds, angles 83 to 97°]", "Se": "3 O at 1.71 Å [SeO₃ trigonal pyramid]", "Cl": "6 Cu (4 at 3.00 and 2 at 3.16 Å)", "O1": "3 Cu (2 at 1.89 and 1 at 1.92 Å) and 1 Er at 2.27 Å", "O2 and O3": "1 Se at 1.71 Å, 1 Cu at 1.97 to 2.02 Å (Se–O–Cu 125°) and 1 Er at 2.35 to 2.48 Å"}, "shortest_distances_of_other_pairs_Å": {"Cu–Cu": 3.13, "Cu–Se": 3.26, "Er–Cu": 3.27}, "lowest_mixture_of_other_formulas": [{"formula": "Er2(SeO3)3", "space_group": "P-1", "share_of_atoms": 0.467, "formation_energy_eV_per_atom": -2.063, "structure_is_from": "the Materials Project"}, {"formula": "Cu5O2(SeO3)2Cl2", "space_group": "P2_1/c", "share_of_atoms": 0.283, "formation_energy_eV_per_atom": -0.794, "structure_is_from": "the Materials Project"}, {"formula": "CuO", "space_group": "C2/c", "share_of_atoms": 0.2, "formation_energy_eV_per_atom": -0.771, "structure_is_from": "the Materials Project"}, {"formula": "CuCl2", "space_group": "C2/m", "share_of_atoms": 0.05, "formation_energy_eV_per_atom": -0.755, "structure_is_from": "the Materials Project"}], "energy_above_that_mixture_meV_per_atom": -12}, "measured": ["Measured at 293 K: a = 6.299 Å, b = 9.432 Å and c = 6.967 Å (Berrigan and Gatehouse, Acta Crystallographica C, 1996; COD 2004654). The relaxed volume is 1.0% smaller. In the measured cell, the relaxed fractional coordinates put every atom within 0.03 Å of its measured place.", "Measured: volume 13.80 Å³/atom (293 K, diffraction)."], "notes_on_the_results": {"notes": ["Another state ties with parallel spins, which are shown by convention.", "Through its 8 O, Er shares edges with 6 Cu, and corners with 6 Se. Through its 2 Cl and 4 O, each Cu shares edges with 2 Er and 4 Cu, and corners with 6 Cu (Cu–Cl–Cu 103 to 164°) and 2 Se. Through its 3 O, Se shares corners with 3 Er and 3 Cu.", "The formation energy is relative to hcp Er (taken without spin, though weak 5d moments would lower that metal by about 20 meV per atom in r²SCAN with 4f frozen), fcc Cu, trigonal Se, Cl₂ molecules and O₂ molecules.", "The relaxed crystal is itself among the listed phases, one from the Materials Project, and the Materials Project or the COD lists a sample in its space group.", "Holding 4f in the core leaves false steps in formation energy from one lanthanide to the next. In our tests against measurement, and relative to La₂O₃, the sesquioxides in plain r²SCAN are bound too weakly by 0.4 eV for each Pr, 0.25 for Nd and 0.1 for Sm, and too strongly by up to 0.1 for Tb to Er and 0.2 for Tm. Gd's and Lu's, with 4f in the valence, are 0.15 and 0.2 too weak on that scale. The steps are smaller in alloys. The energy above the hull mostly cancels these steps. r²SCAN binds monovalent Cu in oxides too weakly against divalent Cu and the metal, by about 0.1 eV for each Cu atom in our test against measurement. So it makes Cu₂O unstable against CuO and Cu, though the real one is stable. r²SCAN binds monovalent Cu in halides too weakly against divalent Cu and the metal, by 0.3 to 0.5 eV for each Cu atom in our tests against measurement. So it makes the real CuCl, CuBr and CuI unstable, and halides with less Cu too stable. A frozen 4f shell overstates the lanthanides' contraction. In our r²SCAN tests against measured cells, insulators' volumes were typically 2% too large with Pr or Nd and 1 to 2% too small with Dy to Tm, against 0.5% too large with Y, La or Lu.", "The magnetic order is undecided, since the lowest states are too close to rank with confidence.", "The gap depends on the order: in r²SCAN and on the same k-points, another state, with opposed spins and no net moment, has a gap that is 0.11 eV wider.", "The band gap runs from the top of the valence bands at Γ in the majority spin to the bottom of the conduction bands at a point near k = (0, 0.37, 0) in the other. At their nearest, the two edges' k-points lie 0.25 Å⁻¹ apart. The least direct gap within one spin lies at Γ. Here k is in the reciprocal axes of the conventional cell.", "Without a U, the gap in r²SCAN of a compound with moments on an open d shell can be several times too narrow."]}, "run_times": {"relaxation_and_ground_state": ["The learned potential PET-OMat, first guess at the structure, which DFT may not use (30 atoms): 11 s on 4 vCPUs (Intel Xeon).", "Our DFT code, r²SCAN single point, 5 runs (30 atoms, 24 k-points): from 16 s (light settings) to 41 s (spin-polarised, light settings) on 4 vCPUs (AMD EPYC), summing to 2.3 min.", "Our DFT code, r²SCAN single point, 14 runs (spin-polarised, light settings): from 8 s (30 atoms, 24 k-points) to 26 s (60 atoms, 12 k-points) on 16 vCPUs (AMD EPYC), summing to 3.6 min.", "Our DFT code, r²SCAN relaxation, 3 runs (spin-polarised): from 25 s (30 atoms, 24 k-points, 7 steps) to 62 s (60 atoms, 48 k-points, 2 steps) on 16 vCPUs (AMD EPYC), summing to 1.9 min.", "Our DFT code, r²SCAN single point with band energies, 3 runs (30 atoms, 96 k-points, spin-polarised): from 24 s (bands at 8 k-points) to 44 s (bands at 53 k-points) on 16 vCPUs (AMD EPYC), summing to 96 s.", "Together these used 2.1 vCPU-hours."]}}